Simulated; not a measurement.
{"formula": "MnCu4Au3", "space_group": "Pmma", "property": "magnetic ground state among collinear orders", "method": {"name": "r²SCAN", "program": "dft", "known_error": "On metals of V to Ni other than oxides and halides in our tests, it told rightly whether a magnet has a net moment or is an antiferromagnet in 82 of 96, made strong magnets' net moments 14% too large on average, and gave moments to 13 of 22 that have no magnetic order. Its competing phases and elements may have used any of our builds. Put on one zero, their energies agreed within 0.13 meV per atom in nine of ten, but about one magnetic run in fifty ended in another state."}, "notes": ["The moments are spins alone, and a site's is that within a sphere whose radius is about 0.4 of its atom's shortest bond.", "A label such as Cu1 counts that element's sites, in the structure's order.", "The values with spin–orbit coupling rest on a further run, with no atom moved and the spins started along c. All the others leave it out.", "Plain r²SCAN's moments in the antiferromagnetic metals that we tested were about right where the measured ones are large, but 1 to 2 μB too high where those are about 2 μB or less. Plain r²SCAN also gives moments, small or large, to many metals that have no magnetic order."], "caution": "Some of these results are doubtful; see the notes after them.", "structure": {"cell": {"a": 8.865, "b": 5.6, "c": 4.596}, "sites": [["Mn", "2a", 0, 0, 0], ["Cu", "4h", 0, 0.2445, 0.5], ["Cu", "4k", 0.25, 0.2453, 0.1381], ["Au", "2b", 0, 0.5, 0], ["Au", "2e", 0.25, 0, 0.6366], ["Au", "2f", 0.25, 0.5, 0.6186]], "relaxed_in": "r²SCAN", "starting_structure": "a calculated one from the Alexandria database"}, "values": {"magnetic_order": "antiferromagnetic", "kind_of_order_is_decided_in_this_method": true, "net_moment_μB_per_formula_unit": 0.0, "site_moments_μB": {"Mn": [4.11, -4.11], "Cu1": [0.04, -0.04]}, "with_spin_orbit": {"sizes_of_spin_moments_μB": {"Mn": 4.1}}, "without_it_on_the_same_k_points": {"sizes_of_spin_moments_μB": {"Mn": 4.1}}, "list_of_orders": [{"order": "the ground state's order (spins opposed in all of the Mn–Mn pairs at 4.43 Å, none at 4.61 Å and all at 5.59 Å)", "energy_meV_per_magnetic_atom": -39}, {"order": "spins opposed in none of the Mn–Mn pairs at 4.43 Å, none at 4.61 Å and all at 5.59 Å", "energy_meV_per_magnetic_atom": -28}, {"order": "spins opposed in half of the Mn–Mn pairs at 4.43 Å, none at 4.61 Å and all at 5.59 Å", "energy_meV_per_magnetic_atom": -10.9}, {"order": "spins opposed in none of the Mn–Mn pairs at 4.43 Å, all at 4.61 Å and all at 5.59 Å", "energy_meV_per_magnetic_atom": -9.0}, {"order": "parallel spins", "energy_meV_per_magnetic_atom": 0}]}, "ground_state": {"method": "r²SCAN", "program": "dft", "energy_above_hull_meV_per_atom": 62}, "notes_on_the_results": {"notes": ["By their coarse meshes of k-points, the list's energies can be several meV off.", "Spins are opposed in all of the Mn–Mn pairs at 4.43 Å and in none at 4.60 Å. The spins form alternating (210) layers, 3.5 Å apart.", "This is the lowest state found from 12 collinear starts. The list's distances and energies, per Mn, are from rougher runs with fewer k-points, on the structure relaxed from parallel spins. With the two compared states relaxed and with the full k-points, this state lies 34 meV per Mn below parallel spins. The list leaves out further states, from +3.3 up."]}}